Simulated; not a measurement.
{"material": "amorphous PrScO₃ on GaN", "family": "amorphous insulators on GaN and silicon carbide", "design": {"channel": "GaN", "host": "Sc", "guest": "Pr", "share": 0.5, "nitrogen": 0}, "what": "one periodic stack of amorphous PrScO₃ and GaN(0001), with two interfaces", "formula": "Ga120Pr21Sc21H18N120O72", "method": "Quenched from the melt with the learned potential PET-MAD, and partly relaxed in r²SCAN (our DFT code) with the channel's inner planes held. The barriers use this stack's line-up, HSE06 edges for the channel, and dielectric-dependent PBE0 edges for the vibrating glass. The channel is two mirrored halves, whose backs are capped with hydrogen and face each other across a gap.", "check_against_measurements": {"summary": "Barriers for holes were compared with 18 photoemission values from three groups, mostly of simple oxides on GaN. A change of insulator within one group's values was 0.63 eV off, against 1.03 eV for predicting no change, but among the metal oxides alone it was hardly better than predicting no change. Barriers for electrons failed the same check (1.6 eV off, no better than no change), and oxynitrides, the interface's own dipole and the other properties are unchecked.", "properties": {"barrier for holes": {"bar": "missed, with an error in a change of 0.63 eV, where 0.5 was allowed and predicting no change gives 1.03", "least_change_taken_as_resolved": "0.65 eV"}}, "failed": {"barrier for electrons": "an error in a change of 1.63 eV, against a bar of 0.50 and 1.60 for predicting no change"}}, "known_limit": "Against 12 measured cases on GaN and SiC, ten of this method's conduction edges were within about 0.8 eV, as often high as low. MgO's was about 3 eV too low, and that of an oxide of Al and Ti 1.5 eV too high. So a change in the barrier for electrons between insulators was no better than predicting none. Where our DFT code holds a lanthanide's 4f shell in the core, it uses pslibrary's PAW files with an added f projector. That projector was set by agreement with VASP, so a repeat in VASP isn't wholly independent.", "caveats": ["The learned potential treated Pr as La. DFT has Pr with its 4f shell in the core, so the edges leave out any 4f levels.", "By our own rule, a cell is partly crystallised if its cations' strongest Bragg peak is over half a perfect crystal's. Glassy ones have 0.15 to 0.4 of it, and some lie between.", "The hybrid's gaps of these glasses can miss those of real films by about 2 eV either way. Silica's is 9.9 eV against a measured 8.9 (Afanas'ev and Stesmans, 2000), and MgO's barriers on GaN are 2.3 eV for holes and 0.1 for electrons, against a measured 1.2 and 2.8 (Supardan and colleagues, 2019)."], "quench_ps": 14.1, "partly_crystallised": false, "strongest_bragg_peak_of_the_cations": 0.403, "barriers_ev": {"electrons": 1.353, "holes": 0.832}, "r2scan_gap_at_one_k_point_ev": 2.034, "largest_force_left_ev_angstrom": 0.09, "structure_from_learned_potential": {"lattice_angstrom": [[9.567, 5.524, 0.0], [-9.567, 5.524, 0.0], [0.0, 0.0, 47.336]], "sites_fractional": [["Ga", 0.0045, 0.5005, 0.5918], ["Ga", 0.1658, 0.8309, 0.5905], ["Ga", 0.0032, 0.9991, 0.5934], ["Ga", 0.1697, 0.3358, 0.5932], ["Ga", 0.3401, 0.6685, 0.5934], ["Ga", 0.3352, 0.1705, 0.5926], ["Ga", 0.5031, 0.5021, 0.5919], ["Ga", 0.6695, 0.8321, 0.5931], ["Ga", 0.4937, 0.0011, 0.5931], ["Ga", 0.673, 0.3335, 0.5923], ["Ga", 0.836, 0.6664, 0.5925], ["Ga", 0.8375, 0.1682, 0.594], ["N", 0.1724, 0.6659, 0.5789], ["N", 0.3307, 0.0023, 0.5787], ["N", 0.1676, 0.1678, 0.5799], ["N", 0.3364, 0.5007, 0.579], ["N", 0.504, 0.8373, 0.5802], ["N", 0.5049, 0.3347, 0.5796], ["N", 0.6698, 0.6676, 0.579], ["N", 0.8357, 0.0005, 0.5804], ["N", 0.6676, 0.164, 0.58], ["N", 0.8373, 0.5007, 0.579], ["N", 0.0001, 0.8335, 0.5784], ["N", 0.0014, 0.3326, 0.5792], ["Ga", 0.1677, 0.6662, 0.5376], ["Ga", 0.3333, 0.0007, 0.5376], ["Ga", 0.1666, 0.1667, 0.5382], ["Ga", 0.3334, 0.5, 0.5379], ["Ga", 0.5005, 0.8338, 0.5384], ["Ga", 0.5006, 0.3334, 0.5379], ["Ga", 0.6672, 0.667, 0.5377], ["Ga", 0.8337, 0.0003, 0.5385], ["Ga", 0.667, 0.166, 0.5383], ["Ga", 0.8339, 0.5002, 0.5377], ["Ga", 0.9997, 0.8337, 0.5375], ["Ga", 0.0, 0.3328, 0.5379], ["N", 0.0, 0.5, 0.5243], ["N", 0.1667, 0.8333, 0.5243], ["N", 0.0, 0.0, 0.5243], ["N", 0.1667, 0.3333, 0.5243], ["N", 0.3333, 0.6667, 0.5243], ["N", 0.3333, 0.1667, 0.5243], ["N", 0.5, 0.5, 0.5243], ["N", 0.6667, 0.8333, 0.5243], ["N", 0.5, 0.0, 0.5243], ["N", 0.6667, 0.3333, 0.5243], ["N", 0.8333, 0.6667, 0.5243], ["N", 0.8333, 0.1667, 0.5243], ["Ga", 0.0, 0.5, 0.483], ["Ga", 0.1667, 0.8333, 0.483], ["Ga", 0.0, 0.0, 0.483], ["Ga", 0.1667, 0.3333, 0.483], ["Ga", 0.3333, 0.6667, 0.483], ["Ga", 0.3333, 0.1667, 0.483], ["Ga", 0.5, 0.5, 0.483], ["Ga", 0.6667, 0.8333, 0.483], ["Ga", 0.5, 0.0, 0.483], ["Ga", 0.6667, 0.3333, 0.483], ["Ga", 0.8333, 0.6667, 0.483], ["Ga", 0.8333, 0.1667, 0.483], ["N", 0.1667, 0.6667, 0.4695], ["N", 0.3333, 1.0, 0.4695], ["N", 0.1667, 0.1667, 0.4695], ["N", 0.3333, 0.5, 0.4695], ["N", 0.5, 0.8333, 0.4695], ["N", 0.5, 0.3333, 0.4695], ["N", 0.6667, 0.6667, 0.4695], ["N", 0.8333, 1.0, 0.4695], ["N", 0.6667, 0.1667, 0.4695], ["N", 0.8333, 0.5, 0.4695], ["N", 0.0, 0.8333, 0.4695], ["N", 1.0, 0.3333, 0.4695], ["Ga", 0.1667, 0.6667, 0.4281], ["Ga", 0.3333, 1.0, 0.4281], ["Ga", 0.1667, 0.1667, 0.4281], ["Ga", 0.3333, 0.5, 0.4281], ["Ga", 0.5, 0.8333, 0.4281], ["Ga", 0.5, 0.3333, 0.4281], ["Ga", 0.6667, 0.6667, 0.4281], ["Ga", 0.8333, 1.0, 0.4281], ["Ga", 0.6667, 0.1667, 0.4281], ["Ga", 0.8333, 0.5, 0.4281], ["Ga", 0.0, 0.8333, 0.4281], ["Ga", 1.0, 0.3333, 0.4281], ["N", 0.0, 0.5, 0.4146], ["N", 0.1667, 0.8333, 0.4146], ["N", 0.0, 0.0, 0.4146], ["N", 0.1667, 0.3333, 0.4146], ["N", 0.3333, 0.6667, 0.4146], ["N", 0.3333, 0.1667, 0.4146], ["N", 0.5, 0.5, 0.4146], ["N", 0.6667, 0.8333, 0.4146], ["N", 0.5, 0.0, 0.4146], ["N", 0.6667, 0.3333, 0.4146], ["N", 0.8333, 0.6667, 0.4146], ["N", 0.8333, 0.1667, 0.4146], ["Ga", 0.0, 0.5, 0.3733], ["Ga", 0.1667, 0.8333, 0.3733], ["Ga", 0.0, 0.0, 0.3733], ["Ga", 0.1667, 0.3333, 0.3733], ["Ga", 0.3333, 0.6667, 0.3733], ["Ga", 0.3333, 0.1667, 0.3733], ["Ga", 0.5, 0.5, 0.3733], ["Ga", 0.6667, 0.8333, 0.3733], ["Ga", 0.5, 0.0, 0.3733], ["Ga", 0.6667, 0.3333, 0.3733], ["Ga", 0.8333, 0.6667, 0.3733], ["Ga", 0.8333, 0.1667, 0.3733], ["N", 0.1667, 0.6667, 0.3597], ["N", 0.3333, 1.0, 0.3597], ["N", 0.1667, 0.1667, 0.3597], ["N", 0.3333, 0.5, 0.3597], ["N", 0.5, 0.8333, 0.3597], ["N", 0.5, 0.3333, 0.3597], ["N", 0.6667, 0.6667, 0.3597], ["N", 0.8333, 1.0, 0.3597], ["N", 0.6667, 0.1667, 0.3597], ["N", 0.8333, 0.5, 0.3597], ["N", 0.0, 0.8333, 0.3597], ["N", 1.0, 0.3333, 0.3597], ["H", 0.3333, 1.0, 0.3382], ["H", 0.1667, 0.1667, 0.3382], ["H", 0.3333, 0.5, 0.3382], ["H", 0.5, 0.8333, 0.3382], ["H", 0.6667, 0.6667, 0.3382], ["H", 0.6667, 0.1667, 0.3382], ["H", 0.8333, 0.5, 0.3382], ["H", 0.0, 0.8333, 0.3382], ["H", 1.0, 0.3333, 0.3382], ["Ga", 1.0, 0.495, 0.9991], ["Ga", 0.162, 0.8282, 0.9983], ["Ga", 0.9963, 0.9931, 0.0], ["Ga", 0.1656, 0.3306, 0.9978], ["Ga", 0.3335, 0.6669, 0.9974], ["Ga", 0.3293, 0.1624, 0.0083], ["Ga", 0.4969, 0.5009, 0.0096], ["Ga", 0.6618, 0.832, 0.0008], ["Ga", 0.498, 0.9997, 0.9978], ["Ga", 0.6689, 0.3324, 0.9981], ["Ga", 0.8315, 0.6622, 0.0005], ["Ga", 0.8361, 0.1631, 0.9995], ["N", 0.1664, 0.6644, 0.0125], ["N", 0.3302, 0.9962, 0.0136], ["N", 0.1631, 0.1639, 0.0137], ["N", 0.3283, 0.4971, 0.014], ["N", 0.4958, 0.8329, 0.0132], ["N", 0.4994, 0.3318, 0.0131], ["N", 0.6656, 0.6658, 0.0148], ["N", 0.8313, 0.9958, 0.0141], ["N", 0.6664, 0.1652, 0.0124], ["N", 0.8323, 0.4964, 0.0135], ["N", 0.9977, 0.8288, 0.014], ["N", 0.0023, 0.3304, 0.0136], ["Ga", 0.1664, 0.6661, 0.0539], ["Ga", 0.333, 0.9963, 0.0554], ["Ga", 0.1636, 0.1666, 0.0556], ["Ga", 0.3293, 0.5, 0.0556], ["Ga", 0.499, 0.8331, 0.0543], ["Ga", 0.5023, 0.3328, 0.0566], ["Ga", 0.6697, 0.6697, 0.0563], ["Ga", 0.8332, 0.0001, 0.0549], ["Ga", 0.6669, 0.1659, 0.0539], ["Ga", 0.8341, 0.4996, 0.0545], ["Ga", 0.0005, 0.833, 0.0548], ["Ga", 0.9998, 0.3331, 0.0545], ["N", 0.0, 0.5, 0.0684], ["N", 0.1667, 0.8333, 0.0684], ["N", 0.0, 0.0, 0.0684], ["N", 0.1667, 0.3333, 0.0684], ["N", 0.3333, 0.6667, 0.0684], ["N", 0.3333, 0.1667, 0.0684], ["N", 0.5, 0.5, 0.0684], ["N", 0.6667, 0.8333, 0.0684], ["N", 0.5, 0.0, 0.0684], ["N", 0.6667, 0.3333, 0.0684], ["N", 0.8333, 0.6667, 0.0684], ["N", 0.8333, 0.1667, 0.0684], ["Ga", 0.0, 0.5, 0.1097], ["Ga", 0.1667, 0.8333, 0.1097], ["Ga", 0.0, 0.0, 0.1097], ["Ga", 0.1667, 0.3333, 0.1097], ["Ga", 0.3333, 0.6667, 0.1097], ["Ga", 0.3333, 0.1667, 0.1097], ["Ga", 0.5, 0.5, 0.1097], ["Ga", 0.6667, 0.8333, 0.1097], ["Ga", 0.5, 0.0, 0.1097], ["Ga", 0.6667, 0.3333, 0.1097], ["Ga", 0.8333, 0.6667, 0.1097], ["Ga", 0.8333, 0.1667, 0.1097], ["N", 0.1667, 0.6667, 0.1233], ["N", 0.3333, 1.0, 0.1233], ["N", 0.1667, 0.1667, 0.1233], ["N", 0.3333, 0.5, 0.1233], ["N", 0.5, 0.8333, 0.1233], ["N", 0.5, 0.3333, 0.1233], ["N", 0.6667, 0.6667, 0.1233], ["N", 0.8333, 1.0, 0.1233], ["N", 0.6667, 0.1667, 0.1233], ["N", 0.8333, 0.5, 0.1233], ["N", 0.0, 0.8333, 0.1233], ["N", 1.0, 0.3333, 0.1233], ["Ga", 0.1667, 0.6667, 0.1646], ["Ga", 0.3333, 1.0, 0.1646], ["Ga", 0.1667, 0.1667, 0.1646], ["Ga", 0.3333, 0.5, 0.1646], ["Ga", 0.5, 0.8333, 0.1646], ["Ga", 0.5, 0.3333, 0.1646], ["Ga", 0.6667, 0.6667, 0.1646], ["Ga", 0.8333, 1.0, 0.1646], ["Ga", 0.6667, 0.1667, 0.1646], ["Ga", 0.8333, 0.5, 0.1646], ["Ga", 0.0, 0.8333, 0.1646], ["Ga", 1.0, 0.3333, 0.1646], ["N", 0.0, 0.5, 0.1781], ["N", 0.1667, 0.8333, 0.1781], ["N", 0.0, 0.0, 0.1781], ["N", 0.1667, 0.3333, 0.1781], ["N", 0.3333, 0.6667, 0.1781], ["N", 0.3333, 0.1667, 0.1781], ["N", 0.5, 0.5, 0.1781], ["N", 0.6667, 0.8333, 0.1781], ["N", 0.5, 0.0, 0.1781], ["N", 0.6667, 0.3333, 0.1781], ["N", 0.8333, 0.6667, 0.1781], ["N", 0.8333, 0.1667, 0.1781], ["Ga", 0.0, 0.5, 0.2195], ["Ga", 0.1667, 0.8333, 0.2195], ["Ga", 0.0, 0.0, 0.2195], ["Ga", 0.1667, 0.3333, 0.2195], ["Ga", 0.3333, 0.6667, 0.2195], ["Ga", 0.3333, 0.1667, 0.2195], ["Ga", 0.5, 0.5, 0.2195], ["Ga", 0.6667, 0.8333, 0.2195], ["Ga", 0.5, 0.0, 0.2195], ["Ga", 0.6667, 0.3333, 0.2195], ["Ga", 0.8333, 0.6667, 0.2195], ["Ga", 0.8333, 0.1667, 0.2195], ["N", 0.1667, 0.6667, 0.233], ["N", 0.3333, 1.0, 0.233], ["N", 0.1667, 0.1667, 0.233], ["N", 0.3333, 0.5, 0.233], ["N", 0.5, 0.8333, 0.233], ["N", 0.5, 0.3333, 0.233], ["N", 0.6667, 0.6667, 0.233], ["N", 0.8333, 1.0, 0.233], ["N", 0.6667, 0.1667, 0.233], ["N", 0.8333, 0.5, 0.233], ["N", 0.0, 0.8333, 0.233], ["N", 1.0, 0.3333, 0.233], ["H", 0.3333, 1.0, 0.2545], ["H", 0.1667, 0.1667, 0.2545], ["H", 0.3333, 0.5, 0.2545], ["H", 0.5, 0.8333, 0.2545], ["H", 0.6667, 0.6667, 0.2545], ["H", 0.6667, 0.1667, 0.2545], ["H", 0.8333, 0.5, 0.2545], ["H", 0.0, 0.8333, 0.2545], ["H", 1.0, 0.3333, 0.2545], ["O", 0.8309, 0.9706, 0.6846], ["Sc", 0.7101, 0.2757, 0.8173], ["Pr", 0.0448, 0.1748, 0.665], ["O", 0.0769, 0.0983, 0.8443], ["Sc", 0.5068, 0.6456, 0.6567], ["O", 0.4915, 0.309, 0.6906], ["O", 0.6541, 0.8182, 0.9623], ["O", 0.5286, 0.1216, 0.838], ["O", 0.6511, 0.248, 0.7433], ["O", 0.2559, 0.222, 0.7812], ["O", 0.8537, 0.166, 0.961], ["O", 0.683, 0.6636, 0.6856], ["O", 0.33, 0.5249, 0.7784], ["O", 0.4999, 0.9709, 0.782], ["O", 0.5164, 0.5039, 0.6315], ["O", 0.8975, 0.0023, 0.7784], ["Sc", 0.01, 0.151, 0.9346], ["O", 0.9605, 0.2624, 0.7493], ["Pr", 0.9797, 0.646, 0.9309], ["O", 0.5863, 0.5167, 0.7607], ["Sc", 0.7056, 0.4253, 0.7642], ["O", 0.7816, 0.1444, 0.8086], ["O", 0.8717, 0.5098, 0.6829], ["Sc", 0.8121, 0.8282, 0.9424], ["Pr", 0.7478, 0.7616, 0.7826], ["Sc", 0.8513, 0.6557, 0.7068], ["O", 0.1551, 0.603, 0.9079], ["Pr", 0.5528, 0.481, 0.9344], ["Pr", 0.2677, 0.014, 0.9277], ["O", 0.8521, 0.6748, 0.6314], ["O", 0.4585, 0.293, 0.9052], ["Pr", 0.9211, 0.617, 0.8288], ["O", 0.1876, 0.1989, 0.7077], ["O", 0.8069, 0.3755, 0.852], ["Sc", 0.807, 0.3016, 0.9409], ["O", 0.381, 0.5034, 0.908], ["Pr", 0.3767, 0.4018, 0.7182], ["O", 0.0945, 0.3672, 0.8475], ["Sc", 0.0064, 0.6628, 0.6537], ["O", 0.0027, 0.9919, 0.633], ["Pr", 0.0135, 0.4509, 0.7228], ["O", 0.3374, 0.5136, 0.6834], ["O", 0.9868, 0.4751, 0.9606], ["Sc", 0.2417, 0.7633, 0.8818], ["Pr", 0.0603, 0.029, 0.7422], ["O", 0.6016, 0.8332, 0.7469], ["Sc", 0.5589, 0.1844, 0.7065], ["O", 0.3612, 0.6586, 0.6324], ["Pr", 0.634, 0.9967, 0.6568], ["O", 0.18, 0.6757, 0.678], ["O", 0.4752, 0.0003, 0.96], ["Sc", 0.9989, 0.4308, 0.8786], ["O", 0.5527, 0.3042, 0.7951], ["O", 0.3964, 0.9495, 0.8994], ["O", 0.7133, 0.1973, 0.6853], ["O", 0.1813, 0.3214, 0.9595], ["Pr", 0.2599, 0.5766, 0.8248], ["O", 0.0994, 0.8303, 0.8967], ["O", 0.3422, 0.6417, 0.96], ["O", 0.0605, 0.3224, 0.9071], ["Sc", 0.1042, 0.7425, 0.7653], ["Pr", 0.0322, 0.1989, 0.8075], ["O", 0.2322, 0.7378, 0.795], ["Pr", 0.574, 0.6482, 0.8648], ["O", 0.8409, 0.1759, 0.6338], ["O", 0.713, 0.6702, 0.9094], ["O", 0.0098, 0.5018, 0.6316], ["O", 0.1544, 0.8147, 0.6291], ["Pr", 0.931, 0.9229, 0.8744], ["O", 0.7776, 0.7001, 0.8412], ["Sc", 0.8464, 0.8261, 0.6538], ["O", 0.0214, 0.3631, 0.6791], ["Pr", 0.3677, 0.0706, 0.7931], ["O", 0.7018, 0.8869, 0.8649], ["O", 0.6637, 0.343, 0.9596], ["O", 0.9927, 0.9884, 0.9615], ["O", 0.6816, 0.3343, 0.6321], ["Sc", 0.4158, 0.7527, 0.7711], ["Pr", 0.5696, 0.9244, 0.9269], ["Sc", 0.5245, 0.3477, 0.6484], ["O", 0.3926, 0.7362, 0.8598], ["O", 0.6721, 0.8174, 0.6333], ["Pr", 0.7349, 0.0883, 0.7601], ["O", 0.2494, 0.69, 0.7387], ["Pr", 0.2706, 0.9869, 0.6581], ["O", 0.9622, 0.7557, 0.7897], ["Sc", 0.8448, 0.3445, 0.6567], ["O", 0.3966, 0.449, 0.8346], ["O", 0.4609, 0.9989, 0.6318], ["Sc", 0.419, 0.413, 0.7924], ["Sc", 0.695, 0.8196, 0.7106], ["O", 0.8485, 0.979, 0.9151], ["O", 0.8386, 0.4435, 0.7938], ["O", 0.5251, 0.7972, 0.6869], ["Sc", 0.2224, 0.4948, 0.9328], ["O", 0.1504, 0.8308, 0.9601], ["O", 0.0971, 0.6171, 0.8545], ["Sc", 0.1882, 0.5151, 0.654], ["O", 0.8494, 0.4303, 0.907], ["O", 0.8069, 0.6577, 0.9623], ["Pr", 0.2351, 0.2959, 0.8768], ["O", 0.3482, 0.1899, 0.6325], ["Sc", 0.3428, 0.7745, 0.7023], ["Pr", 0.5793, 0.9383, 0.8335], ["O", 0.9926, 0.8058, 0.6811], ["O", 0.1682, 0.3474, 0.632], ["O", 0.4159, 0.9836, 0.6965], ["O", 0.9133, 0.5809, 0.7406], ["O", 0.6909, 0.1465, 0.9129], ["O", 0.8448, 0.8046, 0.7338], ["Pr", 0.6065, 0.2363, 0.8829], ["O", 0.54, 0.7504, 0.8056], ["O", 0.1362, 0.1103, 0.9076], ["O", 0.2014, 0.9447, 0.7561]]}, "structure_after_r2scan": {"lattice_angstrom": [[9.567, 5.524, 0.0], [-9.567, 5.524, 0.0], [0.0, 0.0, 47.336]], "sites_fractional": [["Ga", 0.0038, 0.5002, 0.5921], ["Ga", 0.1655, 0.831, 0.5903], ["Ga", 0.0031, 0.9998, 0.5938], ["Ga", 0.169, 0.3353, 0.5938], ["Ga", 0.3392, 0.6676, 0.5934], ["Ga", 0.335, 0.1698, 0.5931], ["Ga", 0.5025, 0.5018, 0.5922], ["Ga", 0.6686, 0.8325, 0.5933], ["Ga", 0.4936, 0.0003, 0.5934], ["Ga", 0.6724, 0.3337, 0.5928], ["Ga", 0.836, 0.6673, 0.5925], ["Ga", 0.8366, 0.1682, 0.5946], ["N", 0.1718, 0.6654, 0.5789], ["N", 0.3312, 0.0024, 0.5787], ["N", 0.168, 0.1681, 0.58], ["N", 0.3358, 0.4998, 0.5791], ["N", 0.5031, 0.8365, 0.5801], ["N", 0.5043, 0.3345, 0.5797], ["N", 0.6689, 0.6676, 0.5791], ["N", 0.8354, 0.0009, 0.5805], ["N", 0.6673, 0.1644, 0.5801], ["N", 0.837, 0.5008, 0.5791], ["N", 0.9999, 0.8345, 0.5783], ["N", 0.0009, 0.3323, 0.5794], ["Ga", 0.1676, 0.666, 0.5378], ["Ga", 0.3334, 0.0009, 0.5377], ["Ga", 0.1667, 0.1669, 0.5385], ["Ga", 0.3333, 0.4998, 0.5381], ["Ga", 0.5004, 0.8338, 0.5385], ["Ga", 0.5006, 0.3335, 0.5382], ["Ga", 0.6671, 0.667, 0.538], ["Ga", 0.8337, 0.0004, 0.5388], ["Ga", 0.667, 0.1661, 0.5386], ["Ga", 0.8338, 0.5003, 0.538], ["Ga", 0.9995, 0.8339, 0.5376], ["Ga", 1.0, 0.3328, 0.5383], ["N", 0.0, 0.5, 0.5243], ["N", 0.1667, 0.8333, 0.5243], ["N", 0.0, 0.0, 0.5243], ["N", 0.1667, 0.3333, 0.5243], ["N", 0.3333, 0.6667, 0.5243], ["N", 0.3333, 0.1667, 0.5243], ["N", 0.5, 0.5, 0.5243], ["N", 0.6667, 0.8333, 0.5243], ["N", 0.5, 0.0, 0.5243], ["N", 0.6667, 0.3333, 0.5243], ["N", 0.8333, 0.6667, 0.5243], ["N", 0.8333, 0.1667, 0.5243], ["Ga", 0.0, 0.5, 0.483], ["Ga", 0.1667, 0.8333, 0.483], ["Ga", 0.0, 0.0, 0.483], ["Ga", 0.1667, 0.3333, 0.483], ["Ga", 0.3333, 0.6667, 0.483], ["Ga", 0.3333, 0.1667, 0.483], ["Ga", 0.5, 0.5, 0.483], ["Ga", 0.6667, 0.8333, 0.483], ["Ga", 0.5, 0.0, 0.483], ["Ga", 0.6667, 0.3333, 0.483], ["Ga", 0.8333, 0.6667, 0.483], ["Ga", 0.8333, 0.1667, 0.483], ["N", 0.1667, 0.6667, 0.4695], ["N", 0.3333, 1.0, 0.4695], ["N", 0.1667, 0.1667, 0.4695], ["N", 0.3333, 0.5, 0.4695], ["N", 0.5, 0.8333, 0.4695], ["N", 0.5, 0.3333, 0.4695], ["N", 0.6667, 0.6667, 0.4695], ["N", 0.8333, 1.0, 0.4695], ["N", 0.6667, 0.1667, 0.4695], ["N", 0.8333, 0.5, 0.4695], ["N", 0.0, 0.8333, 0.4695], ["N", 1.0, 0.3333, 0.4695], ["Ga", 0.1667, 0.6667, 0.4281], ["Ga", 0.3333, 1.0, 0.4281], ["Ga", 0.1667, 0.1667, 0.4281], ["Ga", 0.3333, 0.5, 0.4281], ["Ga", 0.5, 0.8333, 0.4281], ["Ga", 0.5, 0.3333, 0.4281], ["Ga", 0.6667, 0.6667, 0.4281], ["Ga", 0.8333, 1.0, 0.4281], ["Ga", 0.6667, 0.1667, 0.4281], ["Ga", 0.8333, 0.5, 0.4281], ["Ga", 0.0, 0.8333, 0.4281], ["Ga", 1.0, 0.3333, 0.4281], ["N", 0.0, 0.5, 0.4146], ["N", 0.1667, 0.8333, 0.4146], ["N", 0.0, 0.0, 0.4146], ["N", 0.1667, 0.3333, 0.4146], ["N", 0.3333, 0.6667, 0.4146], ["N", 0.3333, 0.1667, 0.4146], ["N", 0.5, 0.5, 0.4146], ["N", 0.6667, 0.8333, 0.4146], ["N", 0.5, 0.0, 0.4146], ["N", 0.6667, 0.3333, 0.4146], ["N", 0.8333, 0.6667, 0.4146], ["N", 0.8333, 0.1667, 0.4146], ["Ga", 0.0, 0.5, 0.3733], ["Ga", 0.1667, 0.8333, 0.3733], ["Ga", 0.0, 0.0, 0.3733], ["Ga", 0.1667, 0.3333, 0.3733], ["Ga", 0.3333, 0.6667, 0.3733], ["Ga", 0.3333, 0.1667, 0.3733], ["Ga", 0.5, 0.5, 0.3733], ["Ga", 0.6667, 0.8333, 0.3733], ["Ga", 0.5, 0.0, 0.3733], ["Ga", 0.6667, 0.3333, 0.3733], ["Ga", 0.8333, 0.6667, 0.3733], ["Ga", 0.8333, 0.1667, 0.3733], ["N", 0.1667, 0.6667, 0.3597], ["N", 0.3333, 1.0, 0.3597], ["N", 0.1667, 0.1667, 0.3597], ["N", 0.3333, 0.5, 0.3597], ["N", 0.5, 0.8333, 0.3597], ["N", 0.5, 0.3333, 0.3597], ["N", 0.6667, 0.6667, 0.3597], ["N", 0.8333, 1.0, 0.3597], ["N", 0.6667, 0.1667, 0.3597], ["N", 0.8333, 0.5, 0.3597], ["N", 0.0, 0.8333, 0.3597], ["N", 1.0, 0.3333, 0.3597], ["H", 0.3333, 1.0, 0.3382], ["H", 0.1667, 0.1667, 0.3382], ["H", 0.3333, 0.5, 0.3382], ["H", 0.5, 0.8333, 0.3382], ["H", 0.6667, 0.6667, 0.3382], ["H", 0.6667, 0.1667, 0.3382], ["H", 0.8333, 0.5, 0.3382], ["H", 0.0, 0.8333, 0.3382], ["H", 1.0, 0.3333, 0.3382], ["Ga", 0.0005, 0.4978, 0.9987], ["Ga", 0.1639, 0.8327, 0.9977], ["Ga", 0.9957, 0.995, 0.9993], ["Ga", 0.1649, 0.3324, 0.9972], ["Ga", 0.333, 0.6685, 0.997], ["Ga", 0.3294, 0.1639, 0.0077], ["Ga", 0.4967, 0.5029, 0.0088], ["Ga", 0.6613, 0.8345, 0.0], ["Ga", 0.4991, 0.0027, 0.9969], ["Ga", 0.6687, 0.3347, 0.998], ["Ga", 0.8323, 0.6642, 0.9994], ["Ga", 0.8358, 0.1659, 0.9988], ["N", 0.1666, 0.6674, 0.0123], ["N", 0.3318, 0.9986, 0.0135], ["N", 0.1629, 0.1654, 0.0133], ["N", 0.3281, 0.4983, 0.0137], ["N", 0.4959, 0.8349, 0.0128], ["N", 0.4994, 0.3337, 0.0132], ["N", 0.6661, 0.6679, 0.0141], ["N", 0.8311, 0.9982, 0.0136], ["N", 0.667, 0.168, 0.0123], ["N", 0.8326, 0.4991, 0.0133], ["N", 0.9979, 0.831, 0.0135], ["N", 0.0022, 0.3326, 0.0133], ["Ga", 0.1664, 0.6666, 0.0536], ["Ga", 0.3332, 0.9965, 0.0551], ["Ga", 0.1634, 0.1667, 0.0551], ["Ga", 0.3292, 0.5001, 0.0552], ["Ga", 0.4989, 0.8335, 0.0539], ["Ga", 0.5022, 0.3332, 0.0563], ["Ga", 0.6699, 0.67, 0.0557], ["Ga", 0.833, 0.0005, 0.0544], ["Ga", 0.667, 0.1661, 0.0536], ["Ga", 0.8342, 0.5001, 0.0542], ["Ga", 0.0004, 0.8332, 0.0543], ["Ga", 0.9997, 0.3334, 0.0541], ["N", 0.0, 0.5, 0.0684], ["N", 0.1667, 0.8333, 0.0684], ["N", 0.0, 0.0, 0.0684], ["N", 0.1667, 0.3333, 0.0684], ["N", 0.3333, 0.6667, 0.0684], ["N", 0.3333, 0.1667, 0.0684], ["N", 0.5, 0.5, 0.0684], ["N", 0.6667, 0.8333, 0.0684], ["N", 0.5, 0.0, 0.0684], ["N", 0.6667, 0.3333, 0.0684], ["N", 0.8333, 0.6667, 0.0684], ["N", 0.8333, 0.1667, 0.0684], ["Ga", 0.0, 0.5, 0.1097], ["Ga", 0.1667, 0.8333, 0.1097], ["Ga", 0.0, 0.0, 0.1097], ["Ga", 0.1667, 0.3333, 0.1097], ["Ga", 0.3333, 0.6667, 0.1097], ["Ga", 0.3333, 0.1667, 0.1097], ["Ga", 0.5, 0.5, 0.1097], ["Ga", 0.6667, 0.8333, 0.1097], ["Ga", 0.5, 0.0, 0.1097], ["Ga", 0.6667, 0.3333, 0.1097], ["Ga", 0.8333, 0.6667, 0.1097], ["Ga", 0.8333, 0.1667, 0.1097], ["N", 0.1667, 0.6667, 0.1233], ["N", 0.3333, 1.0, 0.1233], ["N", 0.1667, 0.1667, 0.1233], ["N", 0.3333, 0.5, 0.1233], ["N", 0.5, 0.8333, 0.1233], ["N", 0.5, 0.3333, 0.1233], ["N", 0.6667, 0.6667, 0.1233], ["N", 0.8333, 1.0, 0.1233], ["N", 0.6667, 0.1667, 0.1233], ["N", 0.8333, 0.5, 0.1233], ["N", 0.0, 0.8333, 0.1233], ["N", 1.0, 0.3333, 0.1233], ["Ga", 0.1667, 0.6667, 0.1646], ["Ga", 0.3333, 1.0, 0.1646], ["Ga", 0.1667, 0.1667, 0.1646], ["Ga", 0.3333, 0.5, 0.1646], ["Ga", 0.5, 0.8333, 0.1646], ["Ga", 0.5, 0.3333, 0.1646], ["Ga", 0.6667, 0.6667, 0.1646], ["Ga", 0.8333, 1.0, 0.1646], ["Ga", 0.6667, 0.1667, 0.1646], ["Ga", 0.8333, 0.5, 0.1646], ["Ga", 0.0, 0.8333, 0.1646], ["Ga", 1.0, 0.3333, 0.1646], ["N", 0.0, 0.5, 0.1781], ["N", 0.1667, 0.8333, 0.1781], ["N", 0.0, 0.0, 0.1781], ["N", 0.1667, 0.3333, 0.1781], ["N", 0.3333, 0.6667, 0.1781], ["N", 0.3333, 0.1667, 0.1781], ["N", 0.5, 0.5, 0.1781], ["N", 0.6667, 0.8333, 0.1781], ["N", 0.5, 0.0, 0.1781], ["N", 0.6667, 0.3333, 0.1781], ["N", 0.8333, 0.6667, 0.1781], ["N", 0.8333, 0.1667, 0.1781], ["Ga", 0.0, 0.5, 0.2195], ["Ga", 0.1667, 0.8333, 0.2195], ["Ga", 0.0, 0.0, 0.2195], ["Ga", 0.1667, 0.3333, 0.2195], ["Ga", 0.3333, 0.6667, 0.2195], ["Ga", 0.3333, 0.1667, 0.2195], ["Ga", 0.5, 0.5, 0.2195], ["Ga", 0.6667, 0.8333, 0.2195], ["Ga", 0.5, 0.0, 0.2195], ["Ga", 0.6667, 0.3333, 0.2195], ["Ga", 0.8333, 0.6667, 0.2195], ["Ga", 0.8333, 0.1667, 0.2195], ["N", 0.1667, 0.6667, 0.233], ["N", 0.3333, 1.0, 0.233], ["N", 0.1667, 0.1667, 0.233], ["N", 0.3333, 0.5, 0.233], ["N", 0.5, 0.8333, 0.233], ["N", 0.5, 0.3333, 0.233], ["N", 0.6667, 0.6667, 0.233], ["N", 0.8333, 1.0, 0.233], ["N", 0.6667, 0.1667, 0.233], ["N", 0.8333, 0.5, 0.233], ["N", 0.0, 0.8333, 0.233], ["N", 1.0, 0.3333, 0.233], ["H", 0.3333, 1.0, 0.2545], ["H", 0.1667, 0.1667, 0.2545], ["H", 0.3333, 0.5, 0.2545], ["H", 0.5, 0.8333, 0.2545], ["H", 0.6667, 0.6667, 0.2545], ["H", 0.6667, 0.1667, 0.2545], ["H", 0.8333, 0.5, 0.2545], ["H", 0.0, 0.8333, 0.2545], ["H", 1.0, 0.3333, 0.2545], ["O", 0.8282, 0.973, 0.684], ["Sc", 0.699, 0.2805, 0.8172], ["Pr", 0.04, 0.1739, 0.6664], ["O", 0.0628, 0.1038, 0.8439], ["Sc", 0.5074, 0.6475, 0.6569], ["O", 0.489, 0.309, 0.6917], ["O", 0.6528, 0.8223, 0.9615], ["O", 0.5143, 0.1197, 0.8363], ["O", 0.6406, 0.2417, 0.7446], ["O", 0.2432, 0.2204, 0.78], ["O", 0.8491, 0.1715, 0.9603], ["O", 0.6883, 0.6689, 0.6851], ["O", 0.3212, 0.5228, 0.7784], ["O", 0.4971, 0.9686, 0.7816], ["O", 0.5151, 0.5024, 0.6317], ["O", 0.8876, 0.0054, 0.7789], ["Sc", 0.006, 0.1549, 0.9339], ["O", 0.9618, 0.273, 0.7525], ["Pr", 0.993, 0.6592, 0.9309], ["O", 0.5748, 0.5146, 0.7586], ["Sc", 0.6983, 0.4265, 0.7633], ["O", 0.7733, 0.1504, 0.8087], ["O", 0.8722, 0.5143, 0.6827], ["Sc", 0.8102, 0.8308, 0.9417], ["Pr", 0.7467, 0.7655, 0.7822], ["Sc", 0.8558, 0.662, 0.7069], ["O", 0.1591, 0.6079, 0.9072], ["Pr", 0.5651, 0.4802, 0.9314], ["Pr", 0.2708, 0.0244, 0.9249], ["O", 0.8517, 0.678, 0.6311], ["O", 0.4498, 0.2757, 0.9062], ["Pr", 0.9118, 0.6196, 0.8295], ["O", 0.1772, 0.195, 0.708], ["O", 0.7938, 0.3794, 0.8522], ["Sc", 0.8085, 0.3144, 0.9403], ["O", 0.3851, 0.5029, 0.9064], ["Pr", 0.3735, 0.4002, 0.7191], ["O", 0.0846, 0.3736, 0.8463], ["Sc", 0.0064, 0.6644, 0.6536], ["O", 0.0036, 0.9962, 0.6332], ["Pr", 0.022, 0.4598, 0.7239], ["O", 0.3377, 0.5198, 0.6845], ["O", 0.9879, 0.482, 0.9603], ["Sc", 0.2448, 0.7692, 0.8811], ["Pr", 0.0636, 0.0382, 0.7451], ["O", 0.6005, 0.8365, 0.7465], ["Sc", 0.5532, 0.1816, 0.7074], ["O", 0.3589, 0.6539, 0.6321], ["Pr", 0.6344, 0.9993, 0.6583], ["O", 0.1834, 0.6815, 0.677], ["O", 0.4843, 0.0119, 0.9592], ["Sc", 0.9945, 0.4389, 0.8785], ["O", 0.5418, 0.3088, 0.7944], ["O", 0.4095, 0.9633, 0.8968], ["O", 0.7091, 0.1999, 0.6859], ["O", 0.1763, 0.3223, 0.9589], ["Pr", 0.256, 0.5805, 0.8246], ["O", 0.1069, 0.8375, 0.8961], ["O", 0.3384, 0.6412, 0.9598], ["O", 0.0603, 0.3288, 0.9061], ["Sc", 0.0998, 0.7436, 0.7657], ["Pr", 0.0214, 0.2093, 0.8064], ["O", 0.2313, 0.7395, 0.7945], ["Pr", 0.5648, 0.6546, 0.8646], ["O", 0.8378, 0.1761, 0.6342], ["O", 0.7147, 0.6799, 0.9073], ["O", 0.0085, 0.5013, 0.6317], ["O", 0.1521, 0.8142, 0.6284], ["Pr", 0.9181, 0.9275, 0.8739], ["O", 0.7754, 0.7135, 0.8406], ["Sc", 0.8477, 0.8294, 0.654], ["O", 0.0197, 0.3652, 0.6799], ["Pr", 0.3672, 0.0729, 0.792], ["O", 0.6929, 0.8965, 0.8657], ["O", 0.6605, 0.3486, 0.9596], ["O", 0.9881, 0.9916, 0.9609], ["O", 0.68, 0.3366, 0.6323], ["Sc", 0.4139, 0.7533, 0.7709], ["Pr", 0.5879, 0.9432, 0.9259], ["Sc", 0.5227, 0.347, 0.6493], ["O", 0.3923, 0.7392, 0.8588], ["O", 0.6707, 0.8203, 0.6332], ["Pr", 0.7308, 0.0881, 0.7607], ["O", 0.2439, 0.684, 0.7381], ["Pr", 0.2707, 0.9828, 0.6585], ["O", 0.9579, 0.7571, 0.7897], ["Sc", 0.8435, 0.3464, 0.6578], ["O", 0.3881, 0.451, 0.8346], ["O", 0.4617, 0.9955, 0.6317], ["Sc", 0.4098, 0.4121, 0.7924], ["Sc", 0.6967, 0.8215, 0.7106], ["O", 0.8381, 0.9825, 0.9157], ["O", 0.8249, 0.4506, 0.7946], ["O", 0.5271, 0.7979, 0.6867], ["Sc", 0.2278, 0.4973, 0.9315], ["O", 0.1594, 0.8463, 0.9597], ["O", 0.0946, 0.6258, 0.8543], ["Sc", 0.1866, 0.5133, 0.6546], ["O", 0.8502, 0.4468, 0.9073], ["O", 0.813, 0.6625, 0.961], ["Pr", 0.2194, 0.2959, 0.8748], ["O", 0.35, 0.187, 0.6328], ["Sc", 0.3432, 0.7715, 0.7022], ["Pr", 0.573, 0.9403, 0.8322], ["O", 0.9962, 0.8102, 0.6803], ["O", 0.1656, 0.3452, 0.6323], ["O", 0.4174, 0.982, 0.6955], ["O", 0.9094, 0.5791, 0.7407], ["O", 0.71, 0.1629, 0.9111], ["O", 0.8487, 0.8109, 0.7337], ["Pr", 0.5934, 0.2218, 0.8818], ["O", 0.5356, 0.7494, 0.8051], ["O", 0.1247, 0.109, 0.9064], ["O", 0.2012, 0.9448, 0.7557]]}, "definitions": "The barrier for holes is the channel's valence edge less the insulator's, and that for electrons is the insulator's conduction edge less the channel's. By our own rule, the glass's valence edge passes over one filled level for every 20 anions, which in oxides usually puts it 0.2 to 0.7 eV under the highest, and with nitrogen can put it further. Its conduction edge passes over up to as many empty levels that are spread over fewer than ten atoms.", "run_times": ["r²SCAN and HSE06 on the channel's crystal in our DFT code (4 atoms): 11 s on 16 vCPUs (Intel Xeon).", "melt, quench and vibrations of the glass with PET-MAD, 6 runs (100 atoms): 1,137 to 1,873 s each on 4 vCPUs (AMD EPYC).", "r²SCAN relaxation of the glass in our DFT code, 6 runs (100 atoms): 217 to 840 s each on 16 vCPUs (Intel Xeon).", "levels of the glass in our DFT code, once with HSE06 and twice with dielectric-dependent PBE0, 6 runs (100 atoms): 319 to 1,586 s each on 16 vCPUs (Intel Xeon).", "melt and quench of the insulator on the channel with PET-MAD, 10 runs (282 atoms): 1,145 to 1,337 s each on 16 vCPUs (AMD EPYC).", "r²SCAN relaxation of the stack in our DFT code, 10 runs (372 atoms): 489 to 1,233 s each on 16 vCPUs (Intel Xeon)."]}